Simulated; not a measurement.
{"formula": "C5H8N10", "space_group": "P2_1", "property": "electric field gradients and quadrupole couplings", "method": {"name": "r²SCAN+rVV10", "program": "dft", "known_error": "In our tests on 74 crystals, 83 quadrupole couplings of various elements lay typically 10% from the measured ones, and within 25% four times in five, though small ones can be far off."}, "notes": ["The gradients are for atoms at rest. Vzz is the tensor's principal value of largest size. A coupling is the size of eQVzz/h, for the isotope's tabulated quadrupole moment Q (Stone, IAEA, INDC(NDS)-0833, 2021). A site's number counts its element's sites in the structure's order.", "Our tests had no ²H, and no ¹⁴N in a molecule. Where water or a CH₃, NH₃ or NH₄ group turns, a measured coupling is an average, and can be far smaller.", "The remaining notes are on the crystal's structure and ground state.", "In a crystal of molecules, the gap in r²SCAN+rVV10 was typically 35 to 45% narrower than by G₀W₀ in our tests."], "caution": "Some of these results are doubtful; see the notes after them.", "values": {"sites": {"C1": {"Vzz_1e21_V_per_m2": -3.46, "asymmetry": 0.06}, "C2": {"Vzz_1e21_V_per_m2": -3.36, "asymmetry": 0.08}, "C3": {"Vzz_1e21_V_per_m2": 2.39, "asymmetry": 0.18}, "C4": {"Vzz_1e21_V_per_m2": 0.71, "asymmetry": 0.5}, "C5": {"Vzz_1e21_V_per_m2": 0.56, "asymmetry": 0.87}, "H1": {"Vzz_1e21_V_per_m2": 3.49, "asymmetry": 0.16, "isotope": "2H", "quadrupole_coupling_size_MHz": 0.241, "highest_NQR_line_MHz": 0.191}, "H2": {"Vzz_1e21_V_per_m2": 3.18, "asymmetry": 0.25, "isotope": "2H", "quadrupole_coupling_size_MHz": 0.22, "highest_NQR_line_MHz": 0.178}, "H3": {"Vzz_1e21_V_per_m2": 3.43, "asymmetry": 0.18, "isotope": "2H", "quadrupole_coupling_size_MHz": 0.237, "highest_NQR_line_MHz": 0.188}, "H4": {"Vzz_1e21_V_per_m2": 3.28, "asymmetry": 0.17, "isotope": "2H", "quadrupole_coupling_size_MHz": 0.226, "highest_NQR_line_MHz": 0.179}, "H5": {"Vzz_1e21_V_per_m2": 3.49, "asymmetry": 0.16, "isotope": "2H", "quadrupole_coupling_size_MHz": 0.241, "highest_NQR_line_MHz": 0.19}, "H6": {"Vzz_1e21_V_per_m2": 3.38, "asymmetry": 0.18, "isotope": "2H", "quadrupole_coupling_size_MHz": 0.234, "highest_NQR_line_MHz": 0.186}, "H7": {"Vzz_1e21_V_per_m2": 3.71, "asymmetry": 0.14, "isotope": "2H", "quadrupole_coupling_size_MHz": 0.256, "highest_NQR_line_MHz": 0.201}, "H8": {"Vzz_1e21_V_per_m2": 2.86, "asymmetry": 0.22, "isotope": "2H", "quadrupole_coupling_size_MHz": 0.198, "highest_NQR_line_MHz": 0.159}, "N1": {"Vzz_1e21_V_per_m2": -8.13, "asymmetry": 0.2, "Vzz_axis": "towards a neighbouring C", "isotope": "14N", "quadrupole_coupling_size_MHz": 4.02, "highest_NQR_line_MHz": 3.22}, "N2": {"Vzz_1e21_V_per_m2": -12.0, "asymmetry": 0.41, "Vzz_axis": "at 84° to the line to its nearest atom, an H", "isotope": "14N", "quadrupole_coupling_size_MHz": 5.95, "highest_NQR_line_MHz": 5.08}, "N3": {"Vzz_1e21_V_per_m2": -11.2, "asymmetry": 0.55, "Vzz_axis": "at 85° to the line to its nearest atom, an H", "isotope": "14N", "quadrupole_coupling_size_MHz": 5.55, "highest_NQR_line_MHz": 4.93}, "N4": {"Vzz_1e21_V_per_m2": -11.8, "asymmetry": 0.76, "Vzz_axis": "at 64° to the line to its nearest atom, an H", "isotope": "14N", "quadrupole_coupling_size_MHz": 5.84, "highest_NQR_line_MHz": 5.49}, "N5": {"Vzz_1e21_V_per_m2": -7.66, "asymmetry": 0.27, "Vzz_axis": "towards a neighbouring C", "isotope": "14N", "quadrupole_coupling_size_MHz": 3.79, "highest_NQR_line_MHz": 3.09}, "N6": {"Vzz_1e21_V_per_m2": -12.0, "asymmetry": 0.82, "Vzz_axis": "at 63° to the line to its nearest atom, an H", "isotope": "14N", "quadrupole_coupling_size_MHz": 5.92, "highest_NQR_line_MHz": 5.65}, "N7": {"Vzz_1e21_V_per_m2": -8.5, "asymmetry": 0.36, "Vzz_axis": "at 61° to its shortest bond (to N)", "isotope": "14N", "quadrupole_coupling_size_MHz": 4.2, "highest_NQR_line_MHz": 3.52}, "N8": {"Vzz_1e21_V_per_m2": -7.64, "asymmetry": 0.45, "Vzz_axis": "at 89° to the line to its nearest atom, an H", "isotope": "14N", "quadrupole_coupling_size_MHz": 3.77, "highest_NQR_line_MHz": 3.26}, "N9": {"Vzz_1e21_V_per_m2": -8.73, "asymmetry": 0.56, "Vzz_axis": "at 56° to its shortest bond (to N)", "isotope": "14N", "quadrupole_coupling_size_MHz": 4.31, "highest_NQR_line_MHz": 3.84}, "N10": {"Vzz_1e21_V_per_m2": -8.66, "asymmetry": 0.36, "Vzz_axis": "at 61° to its shortest bond (to N)", "isotope": "14N", "quadrupole_coupling_size_MHz": 4.28, "highest_NQR_line_MHz": 3.6}}}, "structure": {"cell": {"a": 3.537, "b": 15.835, "c": 8.249, "beta": 102.4}, "sites": [["C", "2a", 0.0185, 0, 0.0602], ["C", "2a", 0.1055, 0.3172, 0.101], ["C", "2a", 0.13, 0.2141, 0.596], ["C", "2a", 0.1938, 0.4756, 0.0968], ["C", "2a", 0.2503, 0.3952, 0.1685], ["H", "2a", 0.0911, 0.884, 0.3076], ["H", "2a", 0.1227, 0.0907, 0.5241], ["H", "2a", 0.0989, 0.6678, 0.7439], ["H", "2a", 0.2122, 0.7998, 0.5538], ["H", "2a", 0.2275, 0.4056, 0.5808], ["H", "2a", 0.4414, 0.6152, 0.6819], ["H", "2a", 0.4654, 0.2528, 0.8103], ["H", "2a", 0.4868, 0.1435, 0.7729], ["N", "2a", 0.0201, 0.754, 0.9574], ["N", "2a", -0.0099, 0.148, 0.5002], ["N", "2a", 0.0094, 0.2916, 0.5462], ["N", "2a", 0.1379, 0.3601, 0.6511], ["N", "2a", 0.1936, 0.0187, 0.1905], ["N", "2a", 0.2562, 0.6648, 0.6541], ["N", "2a", 0.3872, 0.5305, 0.2095], ["N", "2a", 0.3848, 0.2026, 0.7364], ["N", "2a", 0.4475, 0.9865, 0.6579], ["N", "2a", 0.4757, 0.4046, 0.3218]], "relaxed_in": "r²SCAN+rVV10", "starting_structure": "a measured one from the Crystallography Open Database"}, "ground_state": {"method": "r²SCAN+rVV10", "program": "dft", "energy_above_hull_meV_per_atom": 290, "magnetic_order": "none"}, "notes_on_the_results": {"notes": ["By Löwdin's projections, N2's p orbital along the axis of Vzz holds 1.69 electrons, and the two across it 1.16 each on average; N4's p orbital along the axis of Vzz holds 1.78 electrons, and the two across it 1.17 each on average; N6's p orbital along the axis of Vzz holds 1.78 electrons, and the two across it 1.17 each on average. These counts move charge from anions to cations, so they compare only between sites with like neighbours, and to about 0.03 electron. In our tests such counts followed large changes of a gradient, but not always those of about 10%.", "Where the asymmetry is near 1, Vzz's sign and axis say little.", "The remaining notes are on the crystal's structure and ground state.", "Its volume ends 7% smaller and its cell's a ends 6% shorter than in the measured structure from which it began. The calculation leaves out thermal and zero-point expansion."]}, "run_times": {"this_property": ["r²SCAN+rVV10 single point with electric field gradients (46 atoms, 88 k-points): 26 s on 16 vCPUs (AMD EPYC).", "r²SCAN+rVV10 single point (46 atoms, 88 k-points): 43 s on 16 vCPUs (AMD EPYC).", "Together these used 18 vCPU-minutes."]}}